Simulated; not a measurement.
{"formula": "Ca3ZnMnO6", "space_group": "R-3c", "property": "quasiparticle band gap", "method": {"name": "G₀W₀ from r²SCAN, without phonons or spin–orbit coupling, but for the values that name the coupling", "program": "VASP 6.6.1", "known_error": "In our tests on 16 magnetic insulators of 3d metals, G₀W₀ from r²SCAN missed the measured gap, mostly an optical one, by 0.35 eV on average and by 1.1 at worst, and was usually too narrow."}, "notes": ["The d orbitals of Mn are filled as in the ground state, but neither r²SCAN nor G₀W₀ has a U.", "Excitations within a partly filled d shell can absorb light far below this gap.", "VASP gives the quasiparticle levels, in the ground state's magnetic order, and our own scripts extrapolate them in k-points and basis and interpolate them between k-points.", "Coordinates of k are in the reciprocal axes of the conventional cell.", "The remaining notes are on the crystal's structure and ground state.", "r²SCAN+U can choose the wrong magnetic order, or give one to a crystal that really has none."], "values": {"band_gap_eV": 4.63, "gap_type": "indirect, but nearly direct", "valence_top_at": "near k = (0.06, 0.01, 0.75)", "conduction_bottom_at": "Γ", "least_direct_gap_eV": 4.74, "least_direct_gap_at": "near k = (0.12, 0, 0.5)", "numerical_error_eV": 0.17, "band_gap_with_spin_orbit_eV": 4.62, "band_gap_in_r²SCAN_eV": 2.99, "quasiparticle_weight_at_valence_top": 0.73, "quasiparticle_weight_at_conduction_bottom": 0.72}, "structure": {"cell": {"a": 9.116, "c": 10.589}, "sites": [["Ca", "18e", 0.3623, 0, 0.25], ["Zn", "6a", 0, 0, 0.25], ["Mn", "6b", 0, 0, 0], ["O", "36f", 0.0248, 0.1787, 0.3924]], "relaxed_in": "r²SCAN+U (U = 1.7 eV on Mn)", "starting_structure": "a calculated one from the Materials Project"}, "ground_state": {"method": "r²SCAN+U", "program": "our DFT code", "energy_above_hull_meV_per_atom": 0, "band_gap_eV": 3.02, "magnetic_order": "antiferromagnetic"}, "notes_on_the_results": {"notes": ["By their charge within the atoms' spheres, at the nearest k-points that were calculated, the states at the top are 54% O p and 22% Mn d, and those at the bottom 68% Mn d and 13% O p. In these runs r²SCAN's own gap is 2.99 eV. The electrons' permittivity ε∞, in the RPA on r²SCAN's orbitals, is 4.3 on the finest mesh. The quasiparticles' weights Z are 0.73 at the top and 0.72 at the bottom.", "Convergence: meshes of 4 and 8 k-points, with the screening and the empty bands cut off at 100 eV, put the two edge states 4.83 eV apart. Extrapolating the mesh changes that by +0.01 eV, and extrapolating the basis by −0.20 eV. These steps are numerical, and only their sum is G₀W₀'s gap. The basis's effect was found on a coarse mesh, with cutoffs of up to 330 eV, and carried to these states by a fit on their orbitals. The gap's numerical error is about ±0.17 eV, mostly from interpolating between the mesh's k-points.", "With spin–orbit coupling and the spins along c, the gap is 4.62 eV. The shifts are those of like states in self-consistent r²SCAN+U, at the edges' k-points and others near them in energy. That run has a U of 4 eV, starts from the collinear filling of the d orbitals, and tries no other."]}, "run_times": {"this_property": ["VASP, G₀W₀@r²SCAN quasiparticle energies with ground states in r²SCAN+U and r²SCAN, 3 runs (22 atoms, 672 bands, 100 eV screening cutoff, spin-polarised): from 3.8 min (1 k-point) to 14 min (2×2×2 k-mesh) on 16 vCPUs, summing to 26 min.", "VASP, G₀W₀@r²SCAN quasiparticle energies with ground states in r²SCAN+U and r²SCAN, 2 runs (22 atoms, 1 k-point, spin-polarised): 14 min (2,528 bands, 260 eV screening cutoff) and 28 min (3,552 bands, 330 eV screening cutoff) on 32 vCPUs (AMD EPYC).", "VASP, r²SCAN+U band energies with and without spin–orbit coupling, including ground states in r²SCAN+U and r²SCAN (22 atoms, 1 k-point, spin-polarised): 21 min on 16 vCPUs (AMD EPYC).", "Together these used 35 vCPU-hours."]}}